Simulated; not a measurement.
{"formula": "CuGa2AsSe2", "space_group": "I-4m2", "property": "doping limits", "method": {"name": "r²SCAN supercells of the charged native defects, at one k-point, corrected for their size, and set against HSE06's band edges", "program": "VASP 6.6.1, with our DFT code for the band edges and the permittivity, and pydefect 0.10.1 for the correction", "known_error": "Where two crystals' limits differed by 0.75 eV or more, the one with the lower value had reached the higher measured carrier density in 26 of 26 p-type pairs, mostly against three oxides, and 36 of 47 n-type ones, and in wide gaps the limits can be too hopeful by 0.7 eV or more."}, "notes": ["The limits are from vacancies of Cu, Ga, As and Se; interstitial Cu, Ga, As and Se; the antisites Se on As, Se on Cu, Se on Ga, As on Cu, As on Ga, Cu on Se, Cu on As, Ga on Se, Ga on Cu, As on Se, Cu on Ga and Ga on As. Net charges are in brackets, with any spin. With its electrons paired, each is taken at its usual charges, or, if it has none, at growing charges of both signs, up to one that is too great for it, and beyond 4 only as far as its ions' full charges lead. Unpaired electrons are tried where one of those states has a level for them. A listed state needn't be the defect's stable one anywhere in the gap, and at a high charge may include carriers that the host traps beside it. The supercell has 54 atoms, and its images lie 11.9 Å apart. There, at one mean-value k-point, away from Γ, VASP relaxed 107 defect structures with PBEsol, and then, with r²SCAN, each defect's best at each charge that it held. A relaxation stops, often at its first step in the second functional, once it is predicted to gain under 4 meV more in the first or 8 meV in the second, and that gain is counted. One that runs out of steps may have up to 50 meV left. The size correction (after Kumagai and Oba) uses a static permittivity of 11.2 to 12.2 by axis, from our DFT code's perturbation theory with r²SCAN. That functional gives this crystal a direct gap of only 0.19 eV, so the permittivity is a rough one, from a coarse k-mesh that avoids the points of high symmetry.", "A limit is the Fermi level at which the first of these native defects costs nothing, and says nothing of whether a dopant dissolves or is shallow.", "The remaining notes are on the crystal's structure and ground state.", "r²SCAN puts Cu's and Ag's filled d levels too high, so such a compound's gap is typically 0.6 to 1.1 eV too narrow, and can close."], "values": {"host_band_gap_eV": 0.89, "p_type_limit_above_valence_band_eV": -0.14, "n_type_limit_below_conduction_band_eV": 0.0, "growth_for_these_limits": "the best for each doping"}, "structure": {"cell": {"a": 3.963, "c": 16.921}, "sites": [["Cu", "2a", 0, 0, 0], ["Ga", "4e", 0, 0, 0.3337], ["As", "2c", 0, 0.5, 0.25], ["Se", "4f", 0, 0.5, 0.5803]], "relaxed_in": "r²SCAN", "starting_structure": "a calculated one, made by putting other elements into a structure from the Materials Project or the Crystallography Open Database and relaxing it with the learned potential PET-OMat"}, "ground_state": {"method": "r²SCAN", "program": "our DFT code", "energy_above_hull_meV_per_atom": 12, "magnetic_order": "none"}, "notes_on_the_results": {"notes": ["Aligned by the mean electrostatic potential, HSE06's valence-band top lies 0.51 eV below r²SCAN's, and its conduction-band bottom 0.19 eV above r²SCAN's, whose gap is 0.19 eV with the supercell's settings. The chemical potentials are bounded by the crystal's competing phases, calculated in our DFT code with r²SCAN at 0 K. Any lower form of its own formula is ignored. These energies put the crystal 12 meV per atom above its competing phases of other formulas, which is within the functional's error, so it is taken as level with them, which narrows the chemical potentials' range or fixes them.", "p-type limit: −0.14 eV, counted from the valence-band top into the gap, and so inside the band. Only with the Fermi level there would Se on As (+) cost nothing. By HSE06's edges that is too near the edge to tell whether p-type doping is hindered. This is with chemical potentials, counted from the elements at 0 K, of 0.00 eV for Cu, −0.91 eV for Ga, 0.00 eV for As and −0.70 eV for Se, in equilibrium with elemental As, elemental Cu, solid GaAs from the Materials Project and solid CuGaSe₂ from the Materials Project.", "In that growth, with the Fermi level at the valence-band top, the formation energies, in the order in which the donors would pin it, are 0.14 eV for Se on As (+), 0.33 eV for Ga on Cu (2+), 1.82 eV for As on Cu (2+), 0.94 eV for interstitial Cu (+), 2.81 eV for interstitial As (3+), 2.57 eV for interstitial As (2+, spin 1/2), 4.09 eV for interstitial Ga (3+), 1.36 eV for Ga on Cu (+, spin 1/2), 2.95 eV for Cu on As (2+), 3.47 eV for interstitial Ga (2+, spin 1/2), 2.06 eV for As on Cu (+, spin 1/2), 2.10 eV for Cu on Se (+), 2.16 eV for Ga on Se (+), 2.23 eV for Se on Ga (+), 2.25 eV for interstitial As (+), 2.74 eV for interstitial Ga (+), 2.82 eV for Se on Cu (+) and 3.87 eV for the As vacancy (+). Where a defect costs more at a greater charge, by these energies it never takes that charge with the Fermi level in the gap. Se on As (+) has 4 Ga at 2.54 Å, where As had 4 Ga at 2.44 Å.", "n-type limit: 0.00 eV, counted from the conduction-band bottom into the gap. With the Fermi level there, the Cu vacancy (−) and Cu on Ga (2−) cost nothing. By HSE06's edges that is too near the edge to tell whether n-type doping is hindered. This is with chemical potentials, counted from the elements at 0 K, of 0.00 eV for Cu, −0.87 eV for Ga, −0.04 eV for As and −0.71 eV for Se, in equilibrium with elemental Cu, solid GaAs from the Materials Project and solid CuGaSe₂ from the Materials Project.", "In that growth, with the Fermi level at the conduction-band bottom, the formation energies, in the order in which the acceptors would pin it, are 0.00 eV for the Cu vacancy (−), −0.01 eV for Cu on Ga (2−), 0.17 eV for As on Se (−), 1.10 eV for the Ga vacancy (3−), 0.43 eV for Cu on Ga (−, spin 1/2), 1.40 eV for the Ga vacancy (2−, spin 1/2), 3.18 eV for the As vacancy (3−), 4.30 eV for the As vacancy (4−, spin 1/2), 2.22 eV for the Se vacancy (2−), 3.47 eV for the Se vacancy (3−, spin 1/2), 4.84 eV for Cu on As (4−), 2.48 eV for Ga on As (2−), 4.00 eV for Cu on Se (3−), 2.88 eV for Cu on As (2−), 4.52 eV for Cu on As (3−, spin 1/2), 4.62 eV for Ga on Se (3−), 3.41 eV for the As vacancy (2−, spin 1/2), 3.56 eV for Ga on Se (2−, spin 1/2), 4.11 eV for Cu on Se (2−, spin 1/2), 4.15 eV for interstitial Se (2−), 4.15 eV for interstitial As (2−, spin 1/2), 2.19 eV for the Se vacancy (−, spin 1/2), 2.42 eV for Cu on Se (−), 2.55 eV for the As vacancy (−), 2.56 eV for Ga on Se (−), 7.68 eV for interstitial As (3−), 2.93 eV for Ga on As (−, spin 1/2), 2.94 eV for interstitial As (−), 3.16 eV for Cu on As (−, spin 1/2) and 3.36 eV for interstitial Se (−, spin 1/2). Where a defect costs more at a greater charge, by these energies it never takes that charge with the Fermi level in the gap. Around the Cu vacancy (−), its 4 nearest Se (at first 2.40 Å away) move about 0.05 Å inwards.", "The Se vacancy (2+), the Se vacancy (+), the As vacancy (3+), the As vacancy (2+), Se on Cu (3+), Se on Cu (2+), Se on Ga (3+), Se on Ga (2+), As on Cu (4+), As on Cu (3+), As on Ga (2+), As on Ga (+), Cu on Se (3+), Cu on Se (2+), Cu on As (4+), Cu on As (+), Cu on As (3+), Ga on Se (3+) and Ga on Se (2+) are left out, since each doesn't hold that charge here, and takes electrons from the valence band or from distant atoms. Whether a defect holds a charge was tested only in PBEsol or r²SCAN, so a state that is left out might be held with the Fermi level between r²SCAN's band edge and HSE06's. The p-type limit lies beyond r²SCAN's own band edge, so such a state could pin the Fermi level sooner. A hole or an electron in a wide orbital that is made of a band's own states is taken to move with that band's edge from r²SCAN to HSE06. The formation energies above include that change, which is 1.01 eV for the As vacancy (+), 1.01 eV for interstitial Ga (3+), 0.51 eV for interstitial Ga (2+, spin 1/2), 0.19 eV for the Se vacancy (3−, spin 1/2), 0.51 eV for the As vacancy (2−, spin 1/2), 0.51 eV for the Ga vacancy (2−, spin 1/2), 0.51 eV for Cu on Se (2−, spin 1/2), 0.51 eV for Cu on As (−, spin 1/2), 0.51 eV for Cu on As (3−, spin 1/2), 0.51 eV for Cu on Ga (−, spin 1/2) and 0.51 eV for Ga on As (−, spin 1/2)."]}, "run_times": {"this_property": ["Our DFT code, r²SCAN single point (6 atoms, 64 k-points): 6 s on 4 vCPUs (AMD EPYC).", "Our DFT code, HSE06 single point with band energies, 2 runs (6 atoms, 147 k-points): 45 s (bands at 1 k-point) and 72 s (bands at 3 k-points) on 16 vCPUs (AMD EPYC).", "Our DFT code, HSE06 single point (6 atoms, 147 k-points): 40 s on 16 vCPUs (AMD EPYC).", "Our DFT code, r²SCAN single point with band energies (6 atoms, 144 k-points, bands at 4 k-points): 8 s on 4 vCPUs (AMD EPYC).", "Our DFT code, r²SCAN DFPT permittivity and Born charges with their ground state (6 atoms, 64 k-points): 4.4 min on 4 vCPUs (AMD EPYC).", "Our DFT code, r²SCAN DFPT Γ-point phonons with their ground state (6 atoms, 64 k-points): 14 min on 4 vCPUs (AMD EPYC).", "pydefect, finite-size charge corrections, 155 runs: 2 to 4 s each on 4 vCPUs, summing to 6.0 min.", "Its runs, timed or not, include those on the perfect crystal, and any on an element, but not those behind its hull of competing phases."]}}